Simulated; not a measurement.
{"step": "MoO2(C2H4)F* → MoO2F* + C2H4*", "face": "Mo(110)", "about": "Part of a network of reactions for the thermal atomic layer deposition of Mo on itself. The slab was cut from the crystal at rev-vdW-DF2's lattice (a = 3.149 Å), and is 6.7 Å thick, with its lowest 50% of atoms held. In rev-vdW-DF2's tests of this slab with Cl, CO and an adatom, a finer k-mesh than the energies' moved an energy of adsorption by up to 0.03 eV (1.5%), a wider cell (where the site was the same) by 0.02 eV (0.8%), and more held layers by 0.02 eV (0.9%), where the percentages are of those energies' mean size. ", "method": "Plane-wave PAW DFT in our DFT code. rev-vdW-DF2 made the structures and vibrations, from starts that learned potentials proposed, and r²SCAN+rVV10, optB88-vdW and RPBE are single points on those structures. optB88-vdW is close kin to rev-vdW-DF2, so their agreement shows little, and RPBE has no dispersion, so it binds large fragments too weakly. A star marks what is adsorbed. Each fragment is alone in its cell on a clean face, where a film that grows is crowded and rough. Energies are electronic, with no zero-point energy unless they say so. The slab is Mo64, with its lowest 32 atoms held, in a cell of 1.12 nm² by 22.5 Å, with a dipole correction. Its k-mesh is 2×2 shifted for structures and 3×3 for energies, which are extrapolated from a Gaussian smearing of 0.2 eV. Each energy had a search for lower electronic states. rev-vdW-DF2's also tested for a magnet, and the other methods have spin only where it found one. Wavenumbers are with the slab held still, so by the reduced mass the stretch of a bond to one of its atoms is too low, by up to about half where that atom is much the lighter. Reactants and products are each at their lowest found, and apart, from runs that aren't among those timed here. Atoms count as bonded within 1.22 times the sum of their covalent radii plus 0.1 Å, and hollows of different stacking aren't told apart.", "search": "The learned potential PET-MAD began 32 scans, and refined the lowest, which it also tried at 24 other places. Another learned potential climbed from 32 copies of the lowest tops. DFT tried 3 of the lowest paths, and a lower one may exist. Moves between sites and conformers are taken to be faster than the step. One calculator jumped between all these structures, which is the likely cause of any warning on its trajectory's energy.", "known_errors": ["Against 15 barriers of small molecules on Ru, Rh, Ir and NiAl, derived from measurements (three are those of functionals that match molecular beams, one of them RPBE), the mean absolute error was 0.41 eV (46% of the mean size) in rev-vdW-DF2, 0.50 (55%) in r²SCAN+rVV10, 0.35 (39%) in optB88-vdW and 0.16 (18%) in RPBE. On average rev-vdW-DF2 put the 7 from the gas 0.56 eV (77%) too low, the 5 splittings on the surface 0.29 eV (31%) too low and the 3 recombinations 0.28 eV (22%) too high. In rev-vdW-DF2, 29 differences between them of over 0.2 eV (0.87 on average) were 58% off, and 86% had the right sign. So rev-vdW-DF2 missed our pass mark (0.2 eV and 25%, with differences under 50% off and 85% right in sign). RPBE met it. Trends between faces are barely tested. No measured case had a halogen, a precursor or a large ligand, or was on Mo or a silicide.", "In all 26 whole reactions that were checked against tabulated enthalpies (of metal halides, carbonyls and RuO₄), all four methods put the way from the gaseous precursor to the film too far uphill, by a mean 1.6 to 1.9 eV a molecule (47% to 57% of the mean size). Their spread doesn't show this error, and how it's shared among the steps is unknown.", "A random 162 steps were searched again on PET-MAD alone, about three times as hard and from another seed. In rev-vdW-DF2 its top was over 0.1 eV lower (about 14% of a typical barrier) in 24, and that much higher in 11. Only 10 of the lower ones were converged saddles that lead to the products, and those were at most 0.5 eV lower.", "As a test of the program alone, VASP made r²SCAN+rVV10 single points on the same structures for 1099 steps of smaller fragments without spin. Its barriers differed from our DFT code's by a mean 0.004 eV (0.6% of their mean size), and by at most 0.03."], "outcome": "The top is a saddle that was converged on DFT's forces, with a negative curvature along its mode. DFT relaxations from its two sides gave the structures before and after it. Those could stop at 0.05 eV/Å, so either may be a shelf and no true minimum.", "top_above_the_reactants_eV": {"rev-vdW-DF2": 0.53, "r²SCAN+rVV10": 0.57, "optB88-vdW": 0.49, "RPBE": 0.42, "range": "0.15 eV, 30% of their mean size (0.08 eV without RPBE)"}, "reaction_energy_eV": {"rev-vdW-DF2": -0.21, "r²SCAN+rVV10": -0.2, "optB88-vdW": -0.22, "RPBE": -0.32, "range": "0.12 eV, 51% of their mean size (0.02 eV without RPBE)", "signs": "agree"}, "rates": {"about": "By transition-state theory, at kT/h over the highest in free energy of the top and the two sides, with no tunnelling, diffusion or count of equivalent paths. Where two fragments meet, a constant is per site, and is to be multiplied by both coverages. The adsorbate's atoms vibrate harmonically on a rigid slab, with imaginary modes and those under 50 cm⁻¹ raised to that, which understates the entropy of what is loosely bound.", "°C": [200, 300, 400], "forward": {"rev-vdW-DF2_zero_point_change_to_the_top_eV": -0.01, "rev-vdW-DF2_prefactor_over_the_top_at_300_°C_per_s": "2.1e+13", "log10_rate_constant_per_s": {"rev-vdW-DF2": [7.7, 8.7, 9.5], "r²SCAN+rVV10": [7.2, 8.4, 9.1], "optB88-vdW": [8.1, 9.1, 9.7], "RPBE": [8.9, 9.7, 10.3], "range": [1.7, 1.3, 1.2], "range_without_RPBE": [0.9, 0.7, 0.6]}}, "backward": {"rev-vdW-DF2_zero_point_change_to_the_top_eV": 0.02, "rev-vdW-DF2_prefactor_over_the_top_at_300_°C_per_s": "3.0e+12", "log10_rate_constant_per_s": {"rev-vdW-DF2": [4.3, 5.8, 6.8], "r²SCAN+rVV10": [4.0, 5.5, 6.5], "optB88-vdW": [4.7, 6.0, 7.0], "RPBE": [4.5, 5.9, 6.8], "range": [0.7, 0.5, 0.5], "range_without_RPBE": [0.7, 0.5, 0.5]}}}, "in_rev-vdW-DF2": {"apart": {"MoO2(C2H4)F*": "Mo to 4 Mo; C to 3 Mo; H to 1 Mo; C to 1 Mo; O to 3 Mo (×2)", "MoO2F*": "Mo to 4 Mo; O to 3 Mo (×2)", "C2H4*": "C to 2 Mo; H to 1 Mo (×2); C to 3 Mo"}, "along_the_path": {"before": {"eV_against_the_top_on_the_structures_mesh": -0.54, "parting_Mo1–C5_Å": 2.33, "bonded": "Mo to 4 Mo; C to 3 Mo; H to 1 Mo; C to 1 Mo; O to 3 Mo (×2)"}, "top": {"eV_against_the_top_on_the_structures_mesh": 0.0, "parting_Mo1–C5_Å": 3.31, "bonded": "Mo to 4 Mo; C to 3 Mo; H to 1 Mo; C to 1 Mo; O to 3 Mo (×2)"}, "after": {"eV_against_the_top_on_the_structures_mesh": -0.52, "parting_Mo1–C5_Å": 3.66, "bonded": "Mo to 4 Mo; C to 2 Mo (×2); H to 1 Mo (×2); O to 3 Mo (×2)"}}, "at_the_top": {"bonds_to_the_slab_Å": {"Mo1–Mo(s)": [2.58, 2.66, 2.69, 3.12], "C2–Mo(s)": [2.28, 2.38, 2.46], "H4–Mo(s)": [2.01], "C5–Mo(s)": [2.23], "O9–Mo(s)": [2.09, 2.13, 2.21], "O10–Mo(s)": [2.1, 2.12, 2.2]}, "own_bonds_Å": {"C2–H4": 1.15, "C2–C5": 1.47, "Mo1–F8": 1.9, "Mo1–O9": 2.03, "Mo1–O10": 2.02}, "bader_charge_e": -2.29, "bader_charges_e": {"Mo1": 1.21, "C2": -0.45, "C5": -0.24, "F8": -0.64, "O9": -1.12, "O10": -1.1}, "work_function_eV": {"clean": 4.84, "with_it": 4.8}, "d_band_centre_of_the_bonded_atoms_when_clean_eV": -0.21, "largest_move_of_a_slab_atom_Å": 0.33, "wavenumbers_cm-1": "65i 62 74 139 151 180 220 265 267 277 366 396 411 412 479 495 593 618 686 876 905 1050 1093 1150 1302 1405 2360 2650 2995 3086", "structure_Å": "Mo1 0.00 0.00 2.02; C2 -1.96 3.46 1.79; H3 -0.98 3.86 2.18; H4 -2.73 4.29 1.96; C5 -2.42 2.22 2.44; H6 -1.78 1.76 3.19; H7 -3.47 2.24 2.76; F8 -0.72 -0.09 3.78; O9 1.79 0.73 1.39; O10 -0.03 -1.92 1.40; Mo(s) -1.31 -0.95 0.01; Mo(s) -2.09 1.59 0.33; Mo(s) 1.61 -1.10 0.17; Mo(s) 0.53 1.63 -0.01; Mo(s) -3.10 4.25 -0.02; Mo(s) -0.31 4.08 0.08; Mo(s) 3.31 1.49 0.10; Mo(s) -0.28 -3.54 0.07"}}, "run_times": ["a search for a fragment's poses with the learned potential PET-MAD (74 atoms): 861 s on 16 vCPUs (Intel Xeon).", "a search for a step's saddles with the learned potential PET-MAD (74 atoms): 850 s on 16 vCPUs (AMD EPYC).", "rev-vdW-DF2 search for a saddle and its ends in our DFT code, with the learned potential PET-MAD choosing the steps, 2 runs (74 atoms): 458 to 690 s each on 16 vCPUs (AMD EPYC).", "rev-vdW-DF2 relaxation of a slab in our DFT code (64 atoms): 29 s on 16 vCPUs (AMD EPYC).", "rev-vdW-DF2 single point on a slab in our DFT code, with a search for lower electronic states, 3 runs (64 to 74 atoms): 19 to 1,305 s each on 16 vCPUs (AMD EPYC, Intel Xeon).", "r²SCAN+rVV10 single point on a slab in our DFT code, with a search for lower electronic states, 2 runs (64 to 74 atoms): 123 to 577 s each on 16 vCPUs (AMD EPYC, Intel Xeon).", "optB88-vdW single point on a slab in our DFT code, with a search for lower electronic states, 2 runs (64 to 74 atoms): 37 to 56 s each on 16 vCPUs (AMD EPYC).", "RPBE single point on a slab in our DFT code, with a search for lower electronic states, 2 runs (64 to 74 atoms): 32 to 57 s each on 16 vCPUs (AMD EPYC, Intel Xeon).", "searches for saddles and their ends with a learned potential, and not DFT (74 atoms): 9 s on one shared H100.", "rev-vdW-DF2 force constants of an adsorbate by finite differences in our DFT code, 2 runs (74 atoms): 503 to 885 s each on 16 vCPUs (AMD EPYC, Intel Xeon)."]}